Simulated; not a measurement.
{"formula": "LiN3O4·2H2O", "space_group": "C2/c", "property": "effective masses", "method": {"name": "r²SCAN+rVV10 without spin–orbit coupling or phonons, as the bare bands' conductivity masses, averaged over each edge's carriers at 300 K", "program": "The DFT code and BoltzTraP2 26.3.1"}, "notes": ["A carrier's mass is the harmonic mean over directions.", "The distance to the next band is the least at one k-point, among the states within 0.1 eV of the edge.", "Values are capped at 50 mₑ. A heavier mass is only rough, and the interpolation's noise can make it far too light.", "Coordinates of k are in the reciprocal axes of the conventional cell.", "The remaining notes are on the crystal's structure and ground state.", "The gap in r²SCAN+rVV10 is typically 20 to 30% too narrow, by our tests."], "caution": "Some of these results are doubtful; see the notes after them.", "values": {"electron_mass_mₑ": 20, "electron_masses_by_direction_mₑ": {"at 3° from the normal to the bc plane": 8.7, "at 3° from c": 48, "along b": "over 50"}, "electron_density_of_states_mass_mₑ": 23, "effective_density_of_conduction_states_at_300_K_per_cm3": 2.8e+21, "conduction_bottom_at": "zone-boundary point k = (1, 0, 0)", "distance_to_the_next_conduction_band_eV": 0.0, "hole_mass_mₑ": 14, "hole_masses_by_direction_mₑ": {"at 4° from c": 7.6, "along b": 21, "at 4° from the normal to the bc plane": 24}, "hole_density_of_states_mass_mₑ": 16, "effective_density_of_valence_states_at_300_K_per_cm3": 1.6e+21, "valence_top_at": "near k = (0.31, 0, −0.12)", "distance_to_the_next_valence_band_eV": 0.0}, "structure": {"cell": {"a": 12.435, "b": 7.613, "c": 6.027, "beta": 115.38}, "sites": [["Li", "4e", 0, 0.0711, 0.25], ["N", "4e", 0, 0.5329, 0.25], ["N", "8f", 0.0975, 0.44, 0.2683], ["H", "8f", 0.1163, 0.2119, 0.7306], ["H", "8f", 0.1815, 0.0505, 0.695], ["O", "8f", 0.1031, 0.0916, 0.6717], ["O", "8f", 0.106, 0.2808, 0.2553], ["O", "8f", 0.1805, 0.4578, 0.7941]], "relaxed_in": "r²SCAN+rVV10", "starting_structure": "a measured one from the Crystallography Open Database"}, "ground_state": {"method": "r²SCAN+rVV10", "program": "dft", "energy_above_hull_meV_per_atom": 154, "magnetic_order": "none"}, "notes_on_the_results": {"notes": ["Electrons, whose edge lies at the zone-boundary point k = (1, 0, 0): 8.71 mₑ at 3° from the normal to the bc plane, 48.2 at 3° from c and 55 along b, with a harmonic mean of 19.5. Their density-of-states mass, with all bands and valleys, is 23.1 mₑ. At the edge's own wavevector, the next band lies 0.04 eV higher. Among the states within 0.1 eV of the edge, that vertical distance falls to zero.", "HSE06 puts the valence top at Γ, so the holes' masses may differ from these.", "The remaining notes are on the crystal's structure and ground state.", "Its volume ends 7% smaller than in the measured structure from which it began. The calculation leaves out thermal and zero-point expansion."], "on_the_method": {"known_error": "We have no test on bands as narrow as its electrons' and holes', whose masses depend strongly on the functional, and whose real carriers often hop as small polarons."}}, "run_times": {"this_property": ["r²SCAN+rVV10 single point with band energies, 5 runs (28 atoms, 32 k-points): from 7 s (bands at 66 k-points) to 15 s (bands at 320 k-points) on 16 vCPUs (AMD EPYC), summing to 58 s.", "r²SCAN+rVV10 single point with band energies (28 atoms, 32 k-points, bands at 1 k-point): 5 s on 4 vCPUs (AMD EPYC).", "BoltzTraP2, band interpolation and Boltzmann transport (28 atoms, 10 bands, 377 irreducible k-points): 7 s on 4 vCPUs (AMD EPYC).", "Together these used 16 vCPU-minutes."]}}